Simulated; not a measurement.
{"formula": "CsNi(SCN)3", "space_group": "P2_1/c", "property": "orbital make-up of the electronic states", "method": {"name": "r²SCAN, with Löwdin's projections of the states", "program": "our DFT code", "known_error": "In our tests on 61 crystals, our DFT code and VASP agreed within 0.05 eV on a centre and 1 point on a share nine times in ten, but another choice of orbitals often changes a share by 10 to 60% of itself, and typically moves a centre by 0.1 eV, or by 0.3 for an early metal's d and 0.7 for a metal's p."}, "notes": ["Our DFT code projects the states on free atoms' orbitals, made orthogonal by Löwdin's method, and our own script averages over energy, so counts and shares are approximate.", "A shell's centre is the mean energy of the middle 80% of its filled states, over all its element's atoms, and its marks are the means around their 10% and 90% points. Its count includes its share of the bonds, so a formally empty shell has one too.", "What a shell has below the lowest energy that is counted, as in the 2s bands of N, O and F, is left out, so its count can be short.", "Energies are from the valence-band top, and states are counted down to −12 eV, or −17 for Cs 5p. A shell may have gaps between its marks, so its centre is a mean and needn't be a level. Weight in a distant band can pull a mark far out, and the centre too.", "The shares of the highest filled and the lowest empty state are means over any states that are degenerate with them. Those within 0.3 eV can differ, since a flatter band nearby can outweigh that state.", "The rest of the states lies in shells that aren't named, such as most elements' outer s, or in no orbital, as between the atoms. Most metals' empty p shells aren't projected on, so their neighbours' counts and shares take in part of that weight.", "The empty d shell of Cs isn't projected on, so the other atoms' shares take in part of that weight.", "These states are calculated without spin–orbit coupling, which would split Cs 5p.", "The remaining notes are on the crystal's structure and ground state.", "r²SCAN can choose the wrong magnetic order, or give one to a crystal that really has none."], "caution": "The crystal's structure or ground state is in some doubt; see the notes after the results.", "values": {"filled_shells": {"Cs 5p": {"electrons_per_atom": 6.0, "centre_eV": -7.5, "lower_mark_eV": -7.7, "upper_mark_eV": -6.8}, "Ni 3d": {"electrons_per_atom": 8.3, "centre_eV": -1.95, "lower_mark_eV": -4.6, "upper_mark_eV": -0.5}, "C 2p": {"electrons_per_atom": 2.1, "centre_eV": -4.39, "lower_mark_eV": -5.7, "upper_mark_eV": -3.0}, "N 2p": {"electrons_per_atom": 3.8, "centre_eV": -4.04, "lower_mark_eV": -7.0, "upper_mark_eV": -0.7}, "S 3p": {"electrons_per_atom": 4.3, "centre_eV": -2.5, "lower_mark_eV": -6.4, "upper_mark_eV": -0.4}}, "shares_within_0.3_eV_of_the_valence_band_top_percent": {"S 3p": 54, "Ni 3d": 22, "N 2p": 20, "C 2p": 1, "the rest": 4}, "shares_within_0.3_eV_of_the_conduction_band_bottom_percent": {"Ni 3d": 68, "S 3p": 15, "N 2p": 9, "C 2p": 4, "the rest": 5}, "shares_of_the_highest_filled_state_percent": {"S 3p": 50, "Ni 3d": 26, "N 2p": 20, "the rest": 3}, "shares_of_the_lowest_empty_state_percent": {"Ni 3d": 69, "S 3p": 16, "N 2p": 8, "C 2p": 3, "the rest": 4}}, "structure": {"cell": {"a": 5.548, "b": 13.429, "c": 13.211, "beta": 108.23}, "sites": [["Cs", "4e", 0.0643, 0.2237, 0.2158], ["Ni", "2a", 0, 0, 0], ["Ni", "2d", 0.5, 0, 0.5], ["C", "4e", 0.0324, 0.594, 0.0707], ["C", "4e", 0.3171, 0.5479, 0.7363], ["C", "4e", 0.4795, 0.6164, 0.4928], ["N", "4e", 0.164, 0.0602, 0.4315], ["N", "4e", 0.1944, 0.5086, 0.6582], ["N", "4e", 0.2725, 0.5859, 0.4736], ["S", "4e", 0.2317, 0.1587, 0.981], ["S", "4e", 0.3029, 0.6429, 0.0731], ["S", "4e", 0.4864, 0.6066, 0.8435]], "relaxed_in": "r²SCAN", "starting_structure": "a measured one from the Crystallography Open Database"}, "ground_state": {"method": "r²SCAN", "program": "our DFT code", "energy_above_hull_meV_per_atom": 197, "magnetic_order": "antiferromagnetic", "kind_of_order_is_decided_in_this_method": false}, "notes_on_the_results": {"notes": ["The highest energy at which Cs 5p holds most of the states is −7.30 eV, with no empty range between that and the next filled states.", "The remaining notes are on the crystal's structure and ground state.", "The magnetic order is undecided, since the lowest states are too close to rank with confidence.", "The gap depends on the order: in r²SCAN and on the same k-points, another state, with a net moment of 2.0 μB per formula unit, has a gap that is 0.10 eV narrower.", "Without a U, the gap in r²SCAN of a compound with moments on an open d shell can be several times too narrow."]}, "run_times": {"this_property": ["Our DFT code, r²SCAN single point with density of states (44 atoms, 45 k-points, 250-point k-mesh for the density of states, spin-polarised): 9.1 min on 16 vCPUs (AMD EPYC)."]}}